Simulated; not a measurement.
{"material": "amorphous B₆₀N₃₂Si₈ at 2.116 g/cm³", "family": "covalent amorphous films", "design": {"base": "B", "second": "Si", "second_percent": 8, "third": "N", "third_percent": 32, "fourth": null, "fourth_percent": 0, "packing": 70}, "nominal_atomic_percent": {"B": 60.0, "N": 32.0, "Si": 8.0}, "method": "One cell of this glass, which learned potentials quenched from the melt and DFT then relaxed. One cell's values scatter about the glass's. Springs hindered gas molecules from forming while it was hot, and where there is Si they also hinder any O from bonding to C or H. The density is an input. So fast a quench leaves far more dangling bonds than a real film has, and the composition may really crystallise or unmix. VASP then calculated the cells in r²SCAN+rVV10 at one k-point, without spin. A cell counts as relaxed if no force is over 0.15 eV/Å. A learned potential proposes how the ions follow a strain or a field, and directions in which it slides are pinned. That can leave one cell's modulus a fifth too high. The moduli are Voigt's averages, an upper bound. Neighbours are counted within 0.4 Å of the sum of their covalent radii but not across four-membered rings, and their means are over the atoms other than hydrogen. The mean bond length averages each kind of bond's median, and leaves out bonds to hydrogen. The formation energy is from the elements' crystals and molecules, whose runs had their own cutoff and k-meshes, with no correction. The electrons' responses are plain r²SCAN's. The spectrum is of independent electrons on a finer mesh, with the empty bands raised by HSE06's shift. The index is at 633 nm, from ε∞ in a finite field, with that spectrum's dispersion. A defect's absorption can pull a cell's index below √ε∞.", "check_against_measurements": {"summary": "Against measurements on deposited films, at their measured densities, this method's mean error, and its root-mean-square error in a change, were: Young's modulus 15% high and 31% (9 cases, and 4 with no value); index 31% high and 76% (10 cases, and 7 with no value); dielectric constant κ 4% low and 23% (13 cases, and 1 with no value). Over amorphous materials of all sorts, they were 1% high and 2% for 50 bond lengths, and 1% high and 13% for 53 coordination numbers. The index did no better than predicting no change. No formation energy or thermal conductivity was compared.", "properties": {"Young's modulus": {"bar": "missed, with an error in a change of 31%, against a bar of 22% and 143% for predicting no change", "least_change_taken_as_resolved": "37%"}, "dielectric constant κ": {"bar": "missed, with an error in a change of 23%, against a bar of 15% and 40% for predicting no change", "least_change_taken_as_resolved": "27%"}, "mean bond length": {"bar": "missed, with an error in a change of 2.7% among films, against a bar of 2% and 22% for predicting no change", "least_change_taken_as_resolved": "4%"}, "mean coordination number": {"bar": "missed, with an error in a change of 13% (15% among films), against a bar of 10% and 69% for predicting no change", "least_change_taken_as_resolved": "17%"}}, "failed": {"refractive index": "an error in a change of 76%, against a bar of 3.5% and 18% for predicting no change"}}, "atoms_in_the_cell": {"B": 60, "N": 32, "Si": 8}, "density_g_per_cm3": 2.116, "mean_coordination": 3.74, "mean_bond_length_angstrom": 1.65, "formation_energy_ev_per_atom": -0.429, "pressure_gpa": -2.041, "hse06_gap_between_levels_at_gamma_ev": 0.59, "failures": ["It gave no elastic constants. The learned potential, which proposes the ions' moves, kept sliding into other minima.", "It gave no response to a field. Its ε∞ was very uneven or far too large, as a level in the gap can make it, and is left out."], "structure_from_the_learned_potential": {"cubic_cell_side_angstrom": 10.122, "positions_angstrom": {"B": [[8.113, 8.813, 8.229], [9.083, 8.528, 6.677], [0.12, 0.38, 9.78], [5.346, 3.095, 0.01], [6.998, 6.187, 0.93], [3.6, 0.974, 3.474], [3.221, 5.011, 0.32], [3.099, 7.321, 9.26], [7.201, 6.137, 5.454], [9.94, 2.074, 9.919], [7.853, 6.996, 9.851], [5.993, 3.066, 5.909], [7.282, 0.765, 6.523], [2.398, 3.061, 4.11], [1.97, 4.8, 2.455], [7.464, 0.282, 8.175], [1.178, 1.103, 7.638], [9.238, 4.474, 6.594], [5.438, 5.727, 8.824], [9.927, 2.916, 8.426], [6.787, 2.543, 9.187], [4.447, 4.441, 9.456], [0.928, 8.85, 8.021], [8.892, 9.335, 0.478], [8.891, 10.014, 5.698], [3.567, 2.964, 1.879], [7.297, 10.059, 4.998], [2.355, 8.78, 8.919], [4.608, 8.894, 2.735], [9.787, 8.29, 1.516], [6.562, 7.493, 1.917], [10.009, 6.117, 2.663], [5.205, 6.448, 7.17], [2.856, 9.512, 7.464], [5.865, 4.946, 0.241], [5.532, 8.967, 0.354], [7.043, 8.119, 6.794], [7.904, 7.428, 3.032], [8.023, 8.504, 5.319], [4.738, 7.273, 8.658], [7.22, 3.775, 0.113], [8.559, 0.979, 0.112], [9.204, 6.15, 4.874], [6.416, 9.085, 8.092], [4.874, 0.913, 1.378], [8.997, 10.08, 7.431], [6.919, 2.584, 3.775], [3.822, 9.166, 5.155], [2.704, 1.204, 5.743], [6.457, 3.09, 7.61], [0.735, 4.94, 4.667], [1.138, 6.946, 6.327], [1.142, 3.052, 6.269], [7.175, 0.878, 3.546], [7.722, 4.075, 8.567], [7.148, 5.508, 9.342], [1.299, 9.161, 0.028], [1.604, 6.813, 1.013], [3.634, 7.418, 7.188], [3.632, 5.892, 6.228]], "N": [[0.326, 4.105, 5.854], [9.527, 5.126, 3.669], [0.83, 2.45, 7.534], [0.204, 0.098, 8.197], [7.58, 1.316, 9.181], [1.829, 4.337, 3.8], [4.282, 8.249, 4.056], [6.398, 6.902, 6.458], [5.311, 8.191, 1.661], [6.774, 2.142, 6.582], [0.99, 8.124, 0.987], [2.359, 0.644, 7.007], [5.918, 0.208, 0.672], [9.231, 7.304, 2.383], [8.061, 7.182, 4.491], [4.609, 2.312, 1.078], [2.151, 2.478, 5.399], [8.424, 8.223, 9.558], [5.9, 3.356, 4.552], [3.44, 0.414, 4.796], [2.467, 6.536, 6.847], [9.006, 3.881, 7.91], [5.504, 8.524, 9.091], [2.647, 6.358, 0.124], [3.665, 8.762, 6.536], [2.934, 4.241, 1.533], [3.176, 2.323, 3.135], [0.345, 7.988, 7.034], [8.426, 5.435, 5.935], [1.126, 5.892, 2.011], [0.568, 6.393, 5.14], [4.23, 0.166, 2.471]], "Si": [[8.782, 2.892, 1.143], [4.675, 4.383, 7.404], [6.004, 5.062, 4.05], [9.078, 1.136, 4.181], [7.372, 0.288, 1.649], [4.288, 6.539, 4.453], [6.885, 4.611, 2.034], [8.819, 3.452, 3.392]]}}, "structure_relaxed_by_dft": {"cubic_cell_side_angstrom": 10.122, "positions_angstrom": {"B": [[8.161, 8.85, 8.141], [9.315, 8.668, 6.606], [0.232, 0.363, 9.824], [5.335, 2.981, 9.986], [6.837, 6.143, 0.861], [3.587, 0.974, 3.398], [3.205, 4.912, 0.2], [3.319, 7.292, 9.353], [7.445, 6.407, 5.601], [9.919, 2.107, 9.973], [7.681, 7.097, 9.88], [5.391, 2.815, 6.22], [6.326, 0.412, 6.764], [2.403, 3.072, 4.067], [1.964, 4.754, 2.385], [7.67, 0.395, 8.09], [1.291, 1.162, 7.671], [9.353, 4.619, 6.679], [5.516, 5.657, 8.609], [9.979, 2.945, 8.459], [6.932, 2.589, 9.196], [4.361, 4.325, 9.196], [1.085, 8.899, 8.008], [8.907, 9.309, 0.448], [8.791, 0.216, 5.917], [3.542, 2.933, 1.8], [7.123, 10.024, 5.29], [2.528, 8.765, 8.871], [4.714, 8.946, 2.706], [9.801, 8.234, 1.416], [6.615, 7.473, 1.907], [10.027, 6.092, 2.621], [5.222, 6.497, 7.129], [3.006, 9.58, 7.43], [5.676, 4.887, 0.049], [5.609, 8.997, 0.29], [6.773, 8.501, 6.486], [7.956, 7.43, 3.003], [8.176, 8.613, 5.397], [4.845, 7.316, 8.634], [7.127, 3.816, 0.208], [8.655, 0.904, 0.115], [9.326, 6.283, 4.861], [6.475, 9.238, 7.986], [4.871, 0.917, 1.311], [9.188, 10.083, 7.516], [6.472, 1.709, 4.268], [3.919, 9.238, 5.097], [2.734, 1.238, 5.709], [5.589, 2.557, 8.203], [0.801, 5.01, 4.647], [1.25, 7.076, 6.183], [1.187, 3.115, 6.282], [7.237, 0.551, 3.566], [7.823, 4.097, 8.692], [7.154, 5.474, 9.404], [1.392, 9.061, 10.12], [1.625, 6.722, 0.949], [3.66, 7.491, 7.109], [3.676, 5.927, 6.105]], "N": [[0.404, 4.222, 5.9], [9.561, 5.169, 3.697], [0.891, 2.504, 7.563], [0.38, 0.115, 8.251], [7.765, 1.374, 9.158], [1.855, 4.349, 3.756], [4.52, 8.363, 4.048], [6.205, 7.092, 6.121], [5.432, 8.23, 1.622], [5.497, 1.662, 7.069], [1.019, 8.034, 0.909], [2.459, 0.701, 7.01], [5.953, 0.253, 0.613], [9.234, 7.257, 2.307], [8.147, 7.298, 4.481], [4.593, 2.298, 0.992], [2.163, 2.506, 5.377], [8.368, 8.244, 9.516], [5.879, 2.843, 4.87], [3.451, 0.443, 4.738], [2.539, 6.625, 6.654], [9.042, 3.939, 7.943], [5.604, 8.556, 9.041], [2.714, 6.305, 0.088], [3.773, 8.824, 6.479], [2.9, 4.18, 1.429], [3.169, 2.32, 3.074], [0.542, 8.12, 6.935], [8.566, 5.681, 6.069], [1.101, 5.81, 1.917], [0.668, 6.511, 5.016], [4.225, 0.166, 2.391]], "Si": [[8.587, 2.769, 1.301], [4.544, 4.448, 7.169], [6.491, 4.419, 4.228], [8.951, 1.415, 4.307], [7.395, 0.368, 1.623], [4.942, 6.757, 4.693], [6.251, 4.693, 1.964], [8.708, 3.626, 3.533]]}}, "run_times": ["melt and quenches on learned NEPs in LAMMPS, and an anneal on PET-MAD-S 1.6, 6 runs (100 atoms): 2,876 to 5,969 s each on 4 vCPUs (AMD EPYC, Intel Xeon).", "r²SCAN+rVV10 relaxation in VASP, 4 runs (100 atoms): 444 to 1,434 s each on 16 vCPUs (AMD EPYC, Intel Xeon).", "r²SCAN response to a field in VASP, 3 runs (100 atoms): 1,448 to 3,597 s each on 16 vCPUs (AMD EPYC).", "a step, with no result, 4 runs: 340 to 7,291 s each on 16 vCPUs (AMD EPYC, Intel Xeon).", "r²SCAN+rVV10 elastic constants in VASP, 3 runs (100 atoms): 669 to 1,071 s each on 16 vCPUs (AMD EPYC, Intel Xeon).", "HSE06 levels in VASP, 4 runs (100 atoms): 78 to 95 s each on 16 vCPUs (AMD EPYC, Intel Xeon).", "r²SCAN optical spectrum in VASP, 4 runs (100 atoms): 233 to 400 s each on 16 vCPUs (AMD EPYC, Intel Xeon).", "r²SCAN response to a field in VASP, with no result: 59 s on 16 vCPUs (Intel Xeon).", "r²SCAN+rVV10 elastic constants in VASP, with no result: 235 s on 16 vCPUs (Intel Xeon)."]}